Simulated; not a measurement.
{"formula": "BaSn2VF8", "space_group": "P-1", "property": "relaxed structure and formation energy", "method": {"name": "r²SCAN+U (U = 1 eV on V)", "program": "dft", "known_error": "On oxides and halides with a U in our tests, it missed measured formation enthalpies by 0.03 eV per atom and volumes by 1% on average. Its competing phases and elements may have used any of our builds. Put on one zero, their energies agreed within 0.13 meV per atom in nine of ten, but about one magnetic run in fifty ended in another state."}, "notes": ["The values with spin–orbit coupling rest on a further run, with no atom moved and the spins started along c. All the others leave it out.", "The hull is built from a list of measured and predicted phases of these elements, in the same method. Most of those were relaxed by a learned potential and then loosely by DFT, which in a few left the potential's cell as it was.", "The energies of the metals with a U, and of O₂, F₂ and Cl₂, each have a shift that is fitted to measured formation enthalpies.", "In our tests on fluorides of Cr and Co, the method favoured the metal's higher valence by about 0.2 eV per metal atom, which bears on the energy above the hull.", "A label such as F1 counts that element's sites, in the structure's order.", "The formation energy is relative to bcc Ba, grey Sn, V's fitted energy and F₂'s fitted energy.", "Our list of phases has no other structure of this formula, so none was compared.", "In our tests on five chlorides and bromides, the gap in r²SCAN with a U was up to 1.5 eV too narrow. We have tested no fluoride, whose gap may be several eV too narrow.", "r²SCAN+U can choose the wrong magnetic order, or give one to a crystal that really has none."], "caution": "Some of these results are doubtful; see the notes after them.", "values": {"formation_energy_eV_per_atom": -2.968, "energy_above_hull_meV_per_atom": 88, "band_gap_eV": 1.19, "gap_is_direct": false, "least_direct_gap_eV": 1.25, "density_g_per_cm3": 4.89, "volume_Å3_per_atom": 16.35, "magnetic_order": "ferromagnetic", "kind_of_order_is_decided_in_this_method": false, "net_moment_μB_per_formula_unit": 3.0, "formation_energy_with_spin_orbit_eV_per_atom": -2.963, "band_gap_with_spin_orbit_eV": 1.17, "dimensions_of_bonding": 3, "is_polar": false, "nearest_neighbours_Å": {"V–F": 2.08, "Sn–F": 2.1, "Ba–F": 2.66}, "neighbours": {"Ba": "10 F at 2.66 to 3.04 Å", "Sn": "5 F (4 at 2.10 to 2.30 and 1 at 2.80 Å)", "V": "6 F (2 at 2.08, 2 at 2.11 and 2 at 2.13 Å) [VF₆ octahedron, angles 77 to 103°]", "F1, F2 and F3": "1 V at 2.08 to 2.13 Å, 1 Sn at 2.10 to 2.30 Å (V–F–Sn 124 to 145°) and 1 Ba at 2.66 to 2.86 Å", "F4": "2 Sn at 2.10 and 2.80 Å and 2 Ba at 2.74 and 3.04 Å"}, "shortest_distances_of_other_pairs_Å": {"Sn–Sn": 3.17, "Ba–V": 3.64, "Ba–Sn": 3.83, "Sn–V": 3.86}, "lowest_mixture_of_other_formulas": [{"formula": "BaVF5", "space_group": "P2_12_12_1", "share_of_atoms": 0.583, "formation_energy_eV_per_atom": -3.684, "structure_is_by_analogy": true}, {"formula": "SnF2", "space_group": "Pbcn", "share_of_atoms": 0.375, "formation_energy_eV_per_atom": -2.42, "structure_is_from": "our own calculations"}, {"formula": "Sn", "share_of_atoms": 0.042}], "energy_above_that_mixture_meV_per_atom": 88}, "structure": {"cell": {"a": 4.917, "b": 5.53, "c": 7.271, "alpha": 85.18, "beta": 91.17, "gamma": 84.99}, "sites": [["Ba", "1a", 0, 0, 0], ["Sn", "2i", 0.4878, 0.454, 0.7175], ["V", "1b", 0, 0, 0.5], ["F", "2i", 0.1307, 0.7343, 0.7212], ["F", "2i", 0.1537, 0.2547, 0.6653], ["F", "2i", 0.3159, 0.9301, 0.3205], ["F", "2i", 0.4365, 0.2759, 0.9789]], "relaxed_in": "r²SCAN+U (U = 1 eV on V)", "before_relaxation": {"source": "a calculated one from the Alexandria database", "space_group": "P-1", "cell": {"a": 5.261, "b": 5.646, "c": 7.332, "alpha": 86.03, "beta": 89.53, "gamma": 84.91}, "sites": [["Ba", "1a", 0, 0, 0], ["Sn", "2i", 0.4739, 0.4558, 0.7221], ["V", "1b", 0, 0, 0.5], ["F", "2i", 0.1315, 0.7393, 0.7189], ["F", "2i", 0.1742, 0.2437, 0.6563], ["F", "2i", 0.2922, 0.9116, 0.3063], ["F", "2i", 0.3818, 0.2991, 0.9847]]}}, "notes_on_the_results": {"notes": ["DFT reaches this structure both by itself and after a learned potential has taken the relaxation's first steps. No distortion of lower symmetry was looked for, except any that an order of spins or orbitals brings, so the crystal may be unstable against one.", "The lowest orders that were compared lie within 1 meV per magnetic atom of each other, so in this method the crystal would order only below about 10 K, if at all, unless other pairs of spins couple more strongly.", "Through its 10 F, Ba shares faces with 2 V, edges with 2 Ba and 6 Sn, and corners with 2 Sn. Through its 5 F, Sn shares edges with 3 Ba and 1 Sn, and corners with 1 Ba and 3 V. Through its 6 F, V shares faces with 2 Ba, and corners with 6 Sn.", "The SnF₂ in the mixture lies 4 meV per atom below a measured form, which is in space group C2/c (COD 1523455).", "The magnetic order is undecided, since the lowest states are too close to rank with confidence.", "Occupations of the d shells' natural orbitals, out of 1 for each spin, with U = 1 eV on V: V, majority 1.00, 0.99, 0.98, 0.11, 0.10 and minority 0.10, 0.09, 0.04, 0.03 × 2.", "The band gap runs from the top of the valence bands at the zone-boundary point k = (0, 0.5, 0.5) in the majority spin to the bottom of the conduction bands at Γ in the other. The least direct gap within one spin lies at Γ. Here k is in the reciprocal axes of the conventional cell."]}, "run_times": {"relaxation_and_ground_state": ["The learned potential PET-OMat, first guess at the structure, which DFT may not use (12 atoms): 17 s on 4 vCPUs (AMD EPYC).", "r²SCAN+U single point, 7 runs (12 atoms): from 12 s (48 k-points, light settings) to 19 s (64 k-points, spin-polarised, light settings) on 4 vCPUs (AMD EPYC), summing to 2.0 min.", "r²SCAN+U single point, 16 runs (spin-polarised): from 8 s (24 atoms, 24 k-points, light settings) to 31 s (24 atoms, 112 k-points) on 16 vCPUs (AMD EPYC), summing to 4.0 min.", "r²SCAN+U relaxation, 6 runs (spin-polarised): from 7 s (12 atoms, 32 k-points, 2 steps) to 31 s (24 atoms, 24 k-points, 9 steps) on 16 vCPUs (AMD EPYC), summing to 95 s.", "r²SCAN+U single point with band energies, 2 runs (12 atoms, 224 k-points, spin-polarised): 21 s (bands at 51 k-points) and 29 s (bands at 186 k-points) on 16 vCPUs (AMD EPYC).", "r²SCAN+U single point with band energies (12 atoms, 32 k-points, bands at 15 k-points, spin-polarised): 16 s on 4 vCPUs (AMD EPYC).", "r²SCAN+U+SOC single point with band energies (12 atoms, 32 k-points, bands at 15 k-points): 15 s on 16 vCPUs (AMD EPYC).", "Together these used 1.9 vCPU-hours."]}}